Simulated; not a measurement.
{"formula": "Cs2TiS3", "space_group": "Cmcm", "property": "Bader charges", "method": {"name": "r²SCAN+rVV10, with Bader's analysis of the density", "program": "our DFT code", "known_error": "In our tests on over 100 crystals, our DFT code's and VASP's mean charges of an element differed by 0.01 e in the median, and by about 0.3 e at most, in perchlorates, where our DFT code's match a calculation with all the electrons."}, "notes": ["A Bader charge is not an oxidation state: in a salt it's usually smaller, and in an alloy it also counts how the atoms share the space.", "Our own script averages the atoms' charges, and gives any maximum of the density on a bond between two like atoms of a non-metal or metalloid to those atoms.", "The remaining notes are on the crystal's structure and ground state.", "The gap in r²SCAN+rVV10 is typically 20 to 30% too narrow, by our tests."], "values": {"mean_charges_e": {"Cs": 0.81, "Ti": 1.83, "S": -1.15}, "mean_basin_volumes_Å3": {"Cs": 37.3, "Ti": 9.6, "S": 33.2}}, "structure": {"cell": {"a": 12.481, "b": 9.032, "c": 6.523}, "sites": [["Cs", "8g", 0.1552, 0.1609, 0.25], ["Ti", "4c", 0, 0.5786, 0.25], ["S", "4c", 0, 0.8254, 0.25], ["S", "8e", 0.3712, 0, 0]], "relaxed_in": "r²SCAN+rVV10", "starting_structure": "a calculated one from the Materials Project"}, "ground_state": {"method": "r²SCAN+rVV10", "program": "our DFT code", "energy_above_hull_meV_per_atom": 0, "magnetic_order": "none"}, "run_times": {"this_property": ["Our DFT code, r²SCAN+rVV10 single point with Bader charges (12 atoms, 96 k-points): 36 s on 4 vCPUs (Intel Xeon)."]}}